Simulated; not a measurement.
{"formula": "NbO2", "space_group": "P2_1/c", "property": "Bader charges", "method": {"name": "r²SCAN, with Bader's analysis of the density", "program": "our DFT code", "known_error": "In our tests on over 100 crystals, our DFT code's and VASP's mean charges of an element differed by 0.01 e in the median, and by about 0.3 e at most, in perchlorates, where our DFT code's match a calculation with all the electrons."}, "notes": ["A Bader charge is not an oxidation state: in a salt it's usually smaller, and in an alloy it also counts how the atoms share the space.", "Our own script averages the atoms' charges, and gives any maximum of the density on a bond between two like atoms of a non-metal or metalloid to those atoms.", "Electrons between the atoms, as in an electride, count as an atom's unless the density has a maximum there."], "caution": "The crystal's structure or ground state is in some doubt; see the notes after the results.", "structure": {"cell": {"a": 5.093, "b": 4.862, "c": 5.685, "beta": 92.81}, "sites": [["Nb", "4e", 0.2299, 0.02, 0.1279], ["O", "4e", 0.1051, 0.7404, 0.8667], ["O", "4e", 0.4082, 0.2091, 0.8743]], "relaxed_in": "r²SCAN", "starting_structure": "a calculated one from the Open Quantum Materials Database"}, "values": {"mean_charges_e": {"Nb": 2.47, "O": -1.23}, "mean_basin_volumes_Å3": {"Nb": 10.2, "O": 12.5}}, "ground_state": {"method": "r²SCAN", "program": "our DFT code", "energy_above_hull_meV_per_atom": 43, "magnetic_order": "none"}, "notes_on_the_results": {"notes": ["The remaining notes are on the crystal's structure and ground state.", "The crystal's relaxation began in space group Pbcn with 12 atoms in the primitive cell, and didn't keep that symmetry.", "The crystal lies 43 meV per atom above another structure of this formula, one from the Materials Project in space group I4_1/a.", "The ground state's bands, in r²SCAN, touch or overlap only slightly, and that functional can close a real gap."]}, "run_times": {"this_property": ["Our DFT code, r²SCAN single point with Bader charges (12 atoms, 588 k-points): 34 s on 4 vCPUs (Intel Xeon)."]}}